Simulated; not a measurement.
{"formula": "CrFeRh4Ga2", "space_group": "P4/mmm", "property": "magnetic ground state among collinear orders", "method": {"name": "r²SCAN", "program": "dft", "known_error": "On metals of V to Ni other than oxides and halides in our tests, it told rightly whether a magnet has a net moment or is an antiferromagnet in 82 of 96, made strong magnets' net moments 14% too large on average, and gave moments to 13 of 22 that have no magnetic order. Its competing phases and elements may have used any of our builds. Put on one zero, their energies agreed within 0.13 meV per atom in nine of ten, but about one magnetic run in fifty ended in another state."}, "notes": ["The moments are spins alone, and a site's is that within a sphere whose radius is about 0.4 of its atom's shortest bond.", "A label such as Ga2 counts that element's sites, in the structure's order.", "The polarisation is averaged over about 0.1 eV.", "Moments that are too large can reverse the polarisation's sign, as they do in iron.", "In our tests r²SCAN made most magnetic metals' net moments too large, a few by over half. A weak moment can be several times too large, and even a large one may not be real."], "caution": "Some of these results are doubtful; see the notes after them.", "values": {"magnetic_order": "ferromagnetic", "kind_of_order_is_decided_in_this_method": true, "net_moment_μB_per_formula_unit": 8.02, "magnetisation_T": 0.87, "site_moments_μB": {"Cr": 2.89, "Fe": 3.42, "Rh": 0.45, "Ga2": -0.03}, "spin_polarisation_at_fermi_level_percent": 91, "list_of_orders": [{"order": "parallel spins", "energy_meV_per_magnetic_atom": 0}, {"order": "spins opposed in 1/4 of the Cr–Fe pairs at 4.24 Å, half of the Cr–Cr pairs at 4.26 Å and none at 5.96 Å", "energy_meV_per_magnetic_atom": 69}, {"order": "spins opposed in half of the Cr–Fe pairs at 4.24 Å, all of the Cr–Cr pairs at 4.26 Å and none at 5.96 Å", "energy_meV_per_magnetic_atom": 77}, {"order": "Cr opposed to Fe (spins opposed in all of the Cr–Fe pairs at 4.24 Å, none of the Cr–Cr pairs at 4.26 Å and none at 5.96 Å)", "energy_meV_per_magnetic_atom": 118}]}, "structure": {"cell": {"a": 4.258, "c": 5.959}, "sites": [["Cr", "1a", 0, 0, 0], ["Fe", "1d", 0.5, 0.5, 0.5], ["Rh", "4i", 0, 0.5, 0.2528], ["Ga", "1b", 0, 0, 0.5], ["Ga", "1c", 0.5, 0.5, 0]], "relaxed_in": "r²SCAN", "starting_structure": "a calculated one from the Open Quantum Materials Database"}, "ground_state": {"method": "r²SCAN", "program": "dft", "energy_above_hull_meV_per_atom": 0}, "notes_on_the_results": {"notes": ["By their coarse meshes of k-points, the list's energies can be several meV off.", "This is the lowest state found from 17 collinear starts. The list's distances and energies, per Cr or Fe atom, are from rougher runs with fewer k-points, on the structure relaxed from parallel spins. With the two compared states relaxed and with the full k-points, the best other state of short period (spins opposed in half of the Cr–Fe pairs at 4.24 Å, none of Cr–Cr at 4.26 Å and all at 5.96 Å) lies 77 meV per Cr or Fe atom higher. An order that turns over less often, as with two layers up and two down, or unevenly, as with one spin in four, lies closer to parallel spins, at +68 meV per Cr or Fe atom with the full k-points, but isn't counted as the best other state. At least one more order whose period is longer than the shortest in its direction lies closer too, and isn't counted either. The list leaves out further states, from +80 up.", "It isn't a half-metal: the minority spin has a gap of 0.10 eV, but the Fermi level lies 0.08 eV below it."]}}